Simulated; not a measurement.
{"formula": "InGeTe3", "space_group": "P-31m", "property": "relaxed structure and formation energy", "method": {"name": "r²SCAN+rVV10", "program": "dft", "known_error": "On layered crystals in our tests, it missed measured formation enthalpies by 0.08 eV per atom and volumes by 1.9% on average. Its competing phases and elements may have used one too. Put on one zero, their energies agreed within 0.13 meV per atom in nine of ten, but about one magnetic run in fifty ended in another state."}, "notes": ["A learned potential took the relaxation's first steps, and DFT finished it. No distortion of lower symmetry was looked for, except any that an order of spins or orbitals brings, so the crystal may be unstable against one.", "The values with spin–orbit coupling rest on a further run, with no atom moved. All the others leave it out.", "The hull is built from a list of measured and predicted phases of these elements, in the same method. Most of those were relaxed by a learned potential and then loosely by DFT, which in a few left the potential's cell as it was.", "The formation energy is relative to fcc In, diamond Ge and trigonal Te.", "Our list of phases has no other structure of this formula, so none was compared.", "Without spin–orbit coupling, a narrow gap in r²SCAN+rVV10 of a compound of Sb, Te, Hg or Tl can be too wide as well as too narrow.", "With spin–orbit coupling a gap in r²SCAN+rVV10 is usually too narrow, so it needn't be nearer the real one than the gap without."], "structure": {"cell": {"a": 7.145, "c": 7.215}, "sites": [["In", "2c", "1/3", "2/3", 0], ["Ge", "2e", 0, 0, 0.1667], ["Te", "6k", 0.3468, 0, 0.2639]], "relaxed_in": "r²SCAN+rVV10", "before_relaxation": {"source": "a calculated one, made by putting other elements into a structure from the Materials Project or the Crystallography Open Database and relaxing it with the learned potential PET-OMat", "space_group": "P-31m", "cell": {"a": 7.246, "c": 7.671}, "sites": [["In", "2c", "1/3", "2/3", 0], ["Ge", "2e", 0, 0, 0.1588], ["Te", "6k", 0.3474, 0, 0.2498]]}}, "values": {"formation_energy_eV_per_atom": -0.266, "energy_above_hull_meV_per_atom": 0, "cohesive_energy_eV_per_atom": 3.11, "band_gap_eV": 0.73, "gap_is_direct": false, "least_direct_gap_eV": 0.97, "density_g_per_cm3": 5.94, "volume_Å3_per_atom": 31.9, "magnetic_order": "none", "formation_energy_with_spin_orbit_eV_per_atom": -0.262, "band_gap_with_spin_orbit_eV": 0.49, "least_direct_gap_with_spin_orbit_eV": 0.71, "dimensions_of_bonding": 2, "is_polar": false, "nearest_neighbours_Å": {"Ge–Ge": 2.41, "Ge–Te": 2.58, "In–Te": 3.01}, "neighbours": {"In": "6 Te at 3.01 Å [InTe₆ octahedron, angles 84 to 98°]", "Ge": "1 Ge at 2.41 Å and 3 Te at 2.58 Å [GeTe₃, with angles of 113°]", "Te": "1 Ge at 2.58 Å and 2 In at 3.01 Å"}, "lowest_mixture_of_other_formulas": [{"formula": "GeTe", "space_group": "R-3m", "share_of_atoms": 0.4, "formation_energy_eV_per_atom": -0.069, "structure_is_from": "Alexandria"}, {"formula": "In2Te5", "space_group": "I4/m", "share_of_atoms": 0.35, "formation_energy_eV_per_atom": -0.309, "structure_is_by_analogy": true}, {"formula": "In2Te3", "space_group": "Cc", "share_of_atoms": 0.25, "formation_energy_eV_per_atom": -0.42, "structure_is_from": "our own calculations"}], "energy_above_that_mixture_meV_per_atom": -25}, "notes_on_the_results": {"notes": ["Through its 6 Te, In shares edges with 3 In, and corners with 6 Ge. Through its 3 Te, Ge shares corners with 6 In.", "The strongest bonds, judged by their lengths, form layers, and the shortest contact between those is Te–Te at 4.05 Å.", "The relaxed crystal is itself among the listed phases, one built by analogy with a form of InSiTe₃.", "No moments survive from a start with parallel spins.", "The band gap is indirect, from A to Γ. The least direct gap lies at Γ."]}, "run_times": {"relaxation_and_ground_state": ["r²SCAN+rVV10 single point, 2 runs (10 atoms): 10 s (4×4×4 k-mesh) and 12 s (48 k-points, spin-polarised) on 4 vCPUs (AMD EPYC).", "r²SCAN+rVV10 relaxation, 2 runs (10 atoms): 8 s (150 k-points, 2 steps) and 10 s (4×4×4 k-mesh, 7 steps) on 16 vCPUs (AMD EPYC).", "r²SCAN+rVV10 single point with band energies, 2 runs (10 atoms, 81 k-points): 9 s (bands at 42 k-points) and 12 s (bands at 65 k-points) on 16 vCPUs (AMD EPYC).", "r²SCAN+rVV10 single point with band energies (10 atoms, 81 k-points, bands at 21 k-points): 14 s on 4 vCPUs (AMD EPYC).", "r²SCAN+rVV10+SOC single point with band energies, 2 runs (10 atoms, 4×4×4 k-mesh): 11 s (bands at 10 k-points) and 11 s (with a search for the band edges over many further k-points) on 16 vCPUs (AMD EPYC).", "Together these used 19 vCPU-minutes."]}}